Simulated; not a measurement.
{"title": "Selective deposition: binding and first reactions of HfCl₄ [hafnium tetrachloride] on α-cristobalite SiO₂(101) with 4.9 NH₂ per nm²", "notation": "A star marks what is bound to the surface.", "series": [{"series": "Selective deposition: HfCl₄ [hafnium tetrachloride] on each surface", "what_changes": "the surface"}, {"series": "Selective deposition: each precursor on α-cristobalite SiO₂(101) with 4.9 NH₂ per nm²", "what_changes": "the precursor"}], "method": {"slab": "The slab was cut from the bulk crystal, with two sheets of tetrahedra. Its lowest layers are held at the bulk's places, and their cut bonds are capped with H. Its top was annealed with the learned potential PET-MAD-S 1.6, and r²SCAN+rVV10 then chose among several forms. For this record DFT relaxed all but the 40 held atoms of the slab's 120 (Si₃₂N₈H₂₄O₅₆), in a periodic cell of 12.86 by 12.86 Å at 99° (1.63 nm²) that is 27.5 Å high.", "dft": "Plane-wave PAW DFT, with a cutoff of 540 eV (around which the plane waves fade out), the Γ point alone, Gaussian smearing of 0.01 eV and a dipole correction. Each gas is one molecule in a box, at the same cutoff. Structures were converged on r²SCAN+rVV10's own forces, to 0.03 eV/Å unless a doubt says otherwise, by our optimiser, in which a learned potential only chooses the next point. Each energy is then a single point with a search for lower electronic states, magnetic ones included. The values in HSE06-D3(BJ), optB88-vdW, rev-vdW-DF2 and ωB97M-V are such single points on r²SCAN+rVV10's structures, and not those methods' own minima or saddles.", "search_for_poses": "Poses of the whole molecule were proposed by the learned potential PET-MAD-S 1.6.0 and another learned potential, from 208 starts and by brief heating. DFT relaxed 7 of the lowest. The bound state is the lowest that stayed whole, of those and of the reactions' own starts, and a lower one may exist.", "search_for_reactions": "The sorts of reaction were chosen by rule, from the molecule's groups and the face's sites. Each was searched with the potential PET-MAD (PET-MAD-S 1.6, learned from r²SCAN without spin), with D3(BJ) added, from many docked starts at a few sites of each kind and from the lowest poses, by climbing from half-made bonds and by driving them. A second search with a learned potential proposed further paths. DFT followed the likeliest paths of the likeliest sorts, going by their tops and by how firmly their products are held. A product is its own path's, and a lower one may lie at another site. A saddle has a negative curvature in DFT, and was followed down on both sides. No barrier was searched for between the gas, the bound state and a path's own start. A lower path, or another reaction altogether, may exist.", "warnings": "The optimiser's points go through the program's interface for dynamics, which can warn of a trajectory's energy whenever the search jumps to an unrelated structure. A real change of electronic state at a given structure shows against its single point, and is then listed as a doubt.", "states": "All of these are r²SCAN+rVV10's, unless a key names another method. An atom's number is its place in the cell, and a bonded neighbour is any atom within about 1.3 times the sum of the covalent radii, which at a saddle can be a mere contact. Energies count from the surface before the step, with any arriving gas far away. An imaginary wavenumber is from DFT's curvature along a direction that the optimiser's model gave, so its size is a lower limit. A slab's gap and edges are those of the whole thin slab at its k-points, surface states and underside included, so they aren't the material's own. Where a molecule has no bound empty level, its LUMO is a state of its box. The dipole is the whole cell's, and is positive where its positive end is on top. Lists of vibrations hold the other atoms still, and so can give a smaller imaginary one. Positions are those of the molecule and the atoms that hold it, with the vacuum along +z."}, "known_errors": ["This method's transition states missed our check against measurements: r²SCAN+rVV10 put 18 of 19, mostly of small molecules on silicon and metals, lower against the gas than experiments do, and was off by 0.38 eV on average (76% of their mean size, or 3.7 decades in a rate at 250 °C), and rev-vdW-DF2 by 0.30 eV (59%). A second check judged r²SCAN+rVV10's mean errors by pass marks that we fixed beforehand. Its measurements are mostly of small molecules, and its desorptions mostly of weakly bound ones, near 200 K. The 55 free-energy barriers to desorption from metals were 22% off, mostly too high, which passes, but is no better than guessing one value for all (rev-vdW-DF2 was 30% off, mostly too low, and misses). Without Au and Ag r²SCAN+rVV10's error is 32%, which would miss. The 31 on bare oxides and graphite were 18% off, which passes (rev-vdW-DF2 was 29% off, and misses). The 20 prefactors of desorption were 1.5 decades off, mostly too high, which only just passes, but is no better than guessing one value for all. The 16 free-energy barriers to a first reaction on metals were 26% off, mostly too low, which misses (rev-vdW-DF2 was 26% off, mostly too low, and misses). The 14 free-energy barriers to a layer's decomposition on metals were 51% off, mostly too high, which misses, and is no better than guessing one value for all (rev-vdW-DF2 was 50% off, and misses). The worst was four times too high, in a perfect layer that left its fragments no free site, and 3 more layers gave no value. The 10 chances that a precursor reacts at a collision were 4.2 decades off, too high in 8, which misses, and is no better than guessing one value for all (rev-vdW-DF2 was 4.0 decades off, too high in 8, and misses). About half of those references are our estimates from the dose that saturates a face, whereas the calculation is for its best site. The 12 chances that H₂ or CH₄ reacts at a collision with a metal were 1.6 decades off, too high in 12, which passes (rev-vdW-DF2 was 1.0 decades off, too high in 10, and passes). The 43 full layers' densities were 27% off, which misses. On metals the outcome was right for 42 of 43 molecules that react on heating, and 18 of 27 that leave whole, which misses. Another 5 of its slowest cases hadn't ended. No rate was checked for a precursor of Mo, Ru or Hf, on a native oxide, or for any precursor on a layer.", "In r²SCAN+rVV10, 39 bound states moved by 0.02 eV on average (1% of the binding), and by 0.2 eV at most. The tops of 34 fastest reactions moved by 0.11 eV (11% of the barrier): four were lower by 0.1 to 0.5 eV, and three were higher, the worst by 0.8 and 1.2 eV. Once a slower reaction's top fell by 0.5 eV, which made it the fastest. Both searches share their potentials and their rules for sites, so they can miss the same path.", "Outside the rates, energies are electronic ones, extrapolated to no smearing, with no zero-point, thermal or entropy terms and no spin–orbit coupling. They hold for this slab and coverage, and the slab's size wasn't varied for this case.", "The face is one ideal slab, without steps, defects or impurities other than any that its description names, and it carries one such molecule in each cell.", "These are calculated steps on ideal slabs, and no forecast of whether or where a film grows, even where the methods agree. A rule that we built on such steps called 22 of 50 published cases of selective deposition rightly (44%), where always saying “no selectivity” gets 25.", "The aminated cristobalite slab isn't in its lowest form. The values here count from the slab as it was prepared, unless they say otherwise. We didn't test whether a state has taken a lower form."], "doubts": ["Some of these results are doubtful; see the notes after them."], "binding": {"value": {"quantity": "adsorption energy, which is negative where it binds. With its sign turned it's the barrier to desorption, if none lies in the way of adsorption", "eV": {"r²SCAN+rVV10": -1.72, "HSE06-D3(BJ)": -1.81, "optB88-vdW": -1.67, "rev-vdW-DF2": -1.43, "ωB97M-V": -1.85}, "agreement": "The slab's 5 methods with dispersion agree on the sign, and span 0.42 eV, or 24% of r²SCAN+rVV10's value."}, "relaxed_poses_above_the_lowest_in_r²SCAN+rVV10_eV": "0.00, 0.00, 0.12, 0.12, 0.21, 0.21, 0.26. These are the relaxations' own energies, before any search for a lower magnetic state.", "held_by": "1 bond between its Hf and the face's N, 1 bond between its Hf and the face's O and 1 hydrogen bond between its Cl and the face's H", "shortest_distances_Å": {"its Hf to the face's N": 2.34, "its Hf to the face's O": 2.57, "its Cl to the face's H": 2.59}, "its_most_stretched_bond": "Hf–Cl, by 4%", "states": {"the surface alone": {"bonded_neighbours_Å": {"O85": "Si61 1.62, Si81 1.62", "N109": "H117 1.01, H113 1.01, Si81 1.71"}, "bader_charges_e": {"O85": -1.69, "N109": -1.59}, "gap_eV": {"r²SCAN+rVV10": 5.43, "HSE06-D3(BJ)": 6.09}, "band_edges_from_the_vacuum_eV": {"r²SCAN+rVV10": {"highest_filled": -5.94, "lowest_empty": -0.5}, "HSE06-D3(BJ)": {"highest_filled": -6.7, "lowest_empty": -0.61}}, "dipole_e_Å": 1.29}, "the free molecule": {"bonded_neighbours_Å": {"Hf121": "Cl125 2.30, Cl122 2.30, Cl124 2.30, Cl123 2.30"}, "bader_charges_e": {"Hf121": 2.39}, "homo_lumo_gap_eV": {"r²SCAN+rVV10": 5.88, "HSE06-D3(BJ)": 6.82}}, "the bound molecule": {"bonded_neighbours_Å": {"O85": "Si81 1.65, Si61 1.66, Hf121 2.57", "N109": "H117 1.02, H113 1.02, Si81 1.76, Hf121 2.34", "Hf121": "Cl122 2.32, Cl125 2.37, Cl124 2.39, Cl123 2.40, N109 2.34, O85 2.57"}, "bader_charges_e": {"O85": -1.68, "N109": -1.6, "Hf121": 2.49, "sum over the atoms from the gas": -0.12}, "gap_eV": {"r²SCAN+rVV10": 4.4, "HSE06-D3(BJ)": 5.52}, "dipole_e_Å": 0.24}}, "vibrations": {"method": "r²SCAN+rVV10, harmonic, with imaginary wavenumbers written as negative", "moving_atoms": "H2Cl4HfNOSi", "zero_point_energy_less_the_reactants_eV": 0.06, "wavenumbers_per_cm": [3447, 3384, 1581, 994, 982, 945, 807, 705, 649, 592, 421, 402, 371, 348, 340, 328, 318, 311, 259, 152, 135, 131, 113, 101, 85, 65, 61, 51, 36, 31]}, "positions_Å": "Si61 7.44 14.06 11.86; Si81 5.11 12.29 12.70; O85 6.42 13.27 12.91; N109 4.95 11.70 14.35; H113 3.97 11.72 14.63; H117 5.26 10.73 14.43; Hf121 6.33 13.21 15.48; Cl122 5.71 12.51 17.60; Cl123 8.08 11.61 15.13; Cl124 4.53 14.73 15.09; Cl125 7.87 14.98 15.82"}, "reactions": [{"sort": "exchange of its Cl with the face's N–H", "equation": "N–H* + HfCl₄ → N–HfCl₃* + HCl", "reacting_bonds": {"where_the_path's_search_began": "at an NH₂ bonded to one Si, with that group's own hydrogen, from a start that also touches an NH₂ bonded to one Si", "bonds_to_form": ["Hf121–N99"], "bonds_to_break": ["N99–H107", "Hf121–Cl122"], "pairs_that_the_search_drew_together": ["Hf121–N112", "H107–Cl122"]}, "outcome": "One saddle was found on the path.", "values": [{"quantity": "barrier, from the bound molecule to the highest saddle", "eV": {"r²SCAN+rVV10": 1.18, "HSE06-D3(BJ)": 1.2, "optB88-vdW": 1.21, "rev-vdW-DF2": 1.14, "ωB97M-V": 1.32}, "agreement": "The slab's 5 methods with dispersion span 0.18 eV, or 15% of r²SCAN+rVV10's value."}, {"quantity": "energy of the highest saddle, from the reactants apart", "eV": {"r²SCAN+rVV10": -0.54, "HSE06-D3(BJ)": -0.61, "optB88-vdW": -0.47, "rev-vdW-DF2": -0.29, "ωB97M-V": -0.52}, "agreement": "The slab's 5 methods with dispersion agree on the sign, and span 0.32 eV, or 59% of r²SCAN+rVV10's value."}, {"quantity": "reaction energy with all the products on the surface, from the reactants apart", "eV": {"r²SCAN+rVV10": -0.59, "HSE06-D3(BJ)": -0.69, "optB88-vdW": -0.56, "rev-vdW-DF2": -0.36, "ωB97M-V": -0.71}, "agreement": "The slab's 5 methods with dispersion agree on the sign, and span 0.35 eV, or 59% of r²SCAN+rVV10's value."}, {"quantity": "reaction energy with the by-product in the gas, from the reactants apart", "eV": {"r²SCAN+rVV10": -0.28, "HSE06-D3(BJ)": -0.38, "optB88-vdW": -0.21, "rev-vdW-DF2": -0.07, "ωB97M-V": -0.44}, "agreement": "The slab's 5 methods with dispersion agree on the sign, and span 0.37 eV, or 132% of r²SCAN+rVV10's value."}, {"quantity": "desorption energy of the by-product, which includes the surface's relaxation afterwards, with no barrier searched for", "eV": {"r²SCAN+rVV10": 0.31, "HSE06-D3(BJ)": 0.32, "optB88-vdW": 0.35, "rev-vdW-DF2": 0.28, "ωB97M-V": 0.27}, "agreement": "The slab's 5 methods with dispersion agree on the sign, and span 0.08 eV, or 26% of r²SCAN+rVV10's value."}], "states": [{"state": "the path's start", "is": "a minimum", "energy_eV": -1.65, "lengths_Å": {"Hf121–N99": 2.45, "N99–H107": 1.02, "Hf121–Cl122": 2.42, "Hf121–N112": 2.36, "H107–Cl122": 2.87}, "bonded_neighbours_Å": {"N99": "H107 1.02, H103 1.04, Si75 1.77, Hf121 2.45", "H107": "N99 1.02", "N112": "H116 1.02, H120 1.04, Si84 1.76, Hf121 2.36", "Hf121": "Cl123 2.36, Cl125 2.37, Cl122 2.42, Cl124 2.43, N112 2.36, N99 2.45", "Cl122": "Hf121 2.42"}, "bader_charges_e": {"N99": -1.6, "H107": 0.41, "N112": -1.62, "Hf121": 2.51, "Cl122": -0.68, "sum over the atoms from the gas": -0.15}, "gap_eV": {"r²SCAN+rVV10": 4.65, "HSE06-D3(BJ)": 5.74}, "dipole_e_Å": -0.19}, {"state": "the saddle", "is": "a saddle", "energy_eV": -0.54, "lengths_Å": {"Hf121–N99": 2.2, "N99–H107": 1.41, "Hf121–Cl122": 3.99, "Hf121–N112": 2.42, "H107–Cl122": 1.49}, "angles_deg": {"H107–N99–Hf121": 101, "Cl122–Hf121–N99": 45}, "imaginary_wavenumber_per_cm": 396, "bonded_neighbours_Å": {"N99": "H103 1.02, Si75 1.74, Hf121 2.20", "H107": "Cl122 1.49", "N112": "H116 1.02, H120 1.03, Si84 1.75, Hf121 2.42", "Hf121": "N99 2.20, N112 2.42, N111 2.49, Cl123 2.37, Cl124 2.40, Cl125 2.42", "Cl122": "H107 1.49"}, "bader_charges_e": {"N99": -1.73, "H107": 0.43, "N112": -1.6, "Hf121": 2.52, "Cl122": -0.6}, "gap_eV": {"r²SCAN+rVV10": 4.42, "HSE06-D3(BJ)": 5.41}, "dipole_e_Å": -0.31, "other_bonds_since_the_reactants": "N111–Hf121 formed"}, {"state": "the path's end", "is": "a minimum", "energy_eV": -0.59, "lengths_Å": {"Hf121–N99": 2.11, "N99–H107": 2.01, "Hf121–Cl122": 4.27, "Hf121–N112": 2.45, "H107–Cl122": 1.32}, "bonded_neighbours_Å": {"N99": "H103 1.02, Si75 1.71, Hf121 2.11", "H107": "Cl122 1.32", "N112": "H116 1.02, H120 1.02, Si84 1.74, Hf121 2.45", "Hf121": "N99 2.11, N112 2.45, N111 2.49, Cl123 2.39, Cl124 2.42, Cl125 2.42", "Cl122": "H107 1.32"}, "bader_charges_e": {"N99": -1.78, "H107": 0.35, "N112": -1.6, "Hf121": 2.52, "Cl122": -0.4}, "gap_eV": {"r²SCAN+rVV10": 4.8, "HSE06-D3(BJ)": 5.78}, "dipole_e_Å": -0.22, "other_bonds_since_the_reactants": "N111–Hf121 formed"}, {"state": "the surface after the step", "is": "a minimum", "lengths_Å": {"Hf121–N99": 2.06, "Hf121–N112": 2.46}, "bonded_neighbours_Å": {"N99": "H103 1.02, Si75 1.70, Hf121 2.06", "N112": "H116 1.01, H120 1.02, Si84 1.74, Hf121 2.46", "Hf121": "N99 2.06, N112 2.46, N111 2.52, Cl123 2.41, Cl125 2.41, Cl124 2.43"}, "bader_charges_e": {"N99": -1.78, "N112": -1.6, "Hf121": 2.52}, "gap_eV": {"r²SCAN+rVV10": 4.9, "HSE06-D3(BJ)": 5.87}, "band_edges_from_the_vacuum_eV": {"r²SCAN+rVV10": {"highest_filled": -6.99, "lowest_empty": -2.08}, "HSE06-D3(BJ)": {"highest_filled": -7.62, "lowest_empty": -1.75}}, "dipole_e_Å": -0.11, "other_bonds_since_the_reactants": "N111–Hf121 formed"}, {"state": "the leaving gas", "is": "a molecule of HCl", "lengths_Å": {"H107–Cl122": 1.28}, "bonded_neighbours_Å": {"H107": "Cl122 1.28", "Cl122": "H107 1.28"}, "bader_charges_e": {"H107": 0.29, "Cl122": -0.29}, "homo_lumo_gap_eV": {"r²SCAN+rVV10": 7.77, "HSE06-D3(BJ)": 8.29}}], "vibrations_at_its_top": {"method": "r²SCAN+rVV10, harmonic, with imaginary wavenumbers written as negative", "moving_atoms": "H6Cl4HfN3", "zero_point_energy_less_the_reactants_eV": -0.05, "wavenumbers_per_cm": [3516, 3479, 3408, 3364, 3363, 1584, 1574, 1218, 1117, 1045, 1017, 993, 951, 900, 817, 725, 677, 664, 593, 588, 540, 382, 361, 351, 331, 312, 294, 243, 225, 182, 171, 145, 134, 116, 100, 96, 85, 80, 74, 52, 44, -338]}, "positions_Å": {"the saddle": "Si75 8.73 4.26 12.38; Si84 12.48 5.89 12.74; N99 9.01 4.86 13.98; H103 8.09 5.00 14.41; H107 9.34 3.68 14.68; N111 8.71 8.19 14.21; N112 12.05 5.23 14.29; H116 12.71 5.41 15.04; H120 11.92 4.21 14.27; Hf121 10.10 6.36 15.17; Cl122 9.59 2.41 15.42; Cl123 11.05 5.37 17.10; Cl124 11.61 8.23 15.24; Cl125 8.11 6.52 16.53", "the surface after the step": "Si75 8.73 4.29 12.37; Si84 12.50 5.91 12.74; N99 8.95 5.02 13.89; H103 8.33 4.56 14.57; N111 8.74 8.18 14.23; N112 12.10 5.24 14.29; H116 12.74 5.46 15.05; H120 11.99 4.22 14.28; Hf121 10.02 6.22 15.17; Cl123 10.71 4.60 16.82; Cl124 11.61 8.04 15.47; Cl125 8.23 6.68 16.73"}}], "rates": {"about": "Rates are by transition-state theory, from each named method's energies on r²SCAN+rVV10's structures, with a value for each temperature. The spread is the range of the methods' logarithms. rev-vdW-DF2 and optB88-vdW are close kin, so their agreement shows little. Gases are ideal, with their translation, rigid rotation, symmetry number and spin. Calculated vibrations are r²SCAN+rVV10's harmonic ones, of the whole molecule and of the surface's light atoms that it engages. A small imaginary one counts as real, and any under 50 cm⁻¹ is raised to that. Every site is taken to cover 0.2 nm², to match the calculated one, to ignore its neighbours and to trap each molecule that strikes it while it's empty. Desorption follows from that by detailed balance. “At once” marks a constant over kT/h, about 10¹³ s⁻¹, where this theory fails and no spread is given. A reaction's rate is how fast an unreacted site is converted for good, if that were its only reaction. A product can fall back until its by-product leaves, or until a further step uses it up, which is assumed to take a second. Only the time that a site spends unreacted is counted, so a rate can exceed that step's. The rate includes the wait for a molecule, so it can't exceed the collisions, and methods that all reach that limit may still differ on the barrier. Tunnelling, other conformers and a weakly bound molecule's free gliding are left out, so the spread isn't the whole error. These are single steps on an ideal face, and not rates of growth.", "celsius": [150, 250, 350, 450], "gas_pressure_Pa": 10, "log10_collisions_with_a_site_per_second": [4.2, 4.1, 4.1, 4.0], "the_whole_molecule": {"vibrations": "calculated", "entropy_of_adsorption_J_per_mol_K_at_250_C_and_1_bar": -185, "desorption": {"log10_prefactor_per_second_at_250_C": 17.6, "arrhenius_activation_energy_eV_at_250_C": {"r²SCAN+rVV10": 1.61, "rev-vdW-DF2": 1.31, "optB88-vdW": 1.56, "HSE06-D3(BJ)": 1.69, "ωB97M-V": 1.73}, "log10_rate_constant_per_second": {"r²SCAN+rVV10": [-1.6, 2.1, 4.6, 6.3], "rev-vdW-DF2": [1.9, 5.0, 7.0, 8.4], "optB88-vdW": [-1.0, 2.6, 5.0, 6.7], "HSE06-D3(BJ)": [-2.6, 1.3, 3.9, 5.7], "ωB97M-V": [-3.0, 0.9, 3.6, 5.5], "spread": [4.9, 4.1, 3.4, 2.9]}}, "log10_share_of_sites_taken_if_it_did_not_react": {"r²SCAN+rVV10": [0.0, 0.0, -0.6, -2.3], "rev-vdW-DF2": [0.0, -0.9, -2.9, -4.4], "optB88-vdW": [0.0, 0.0, -0.9, -2.6], "HSE06-D3(BJ)": [0.0, 0.0, -0.2, -1.7], "ωB97M-V": [0.0, 0.0, -0.1, -1.5], "spread": [0.0, 0.9, 2.8, 2.9]}}, "reactions": [{"equation": "N–H* + HfCl₄ → N–HfCl₃* + HCl", "vibrations": "calculated", "over_its_transition_state_from_the_bound_molecule": {"log10_prefactor_per_second_at_250_C": 11.6, "arrhenius_activation_energy_eV_at_250_C": {"r²SCAN+rVV10": 1.05, "rev-vdW-DF2": 1.0, "optB88-vdW": 1.07, "HSE06-D3(BJ)": 1.06, "ωB97M-V": 1.19}, "log10_rate_constant_per_second": {"r²SCAN+rVV10": [-0.9, 1.5, 3.1, 4.3], "rev-vdW-DF2": [-0.4, 1.9, 3.5, 4.6], "optB88-vdW": [-1.2, 1.3, 2.9, 4.1], "HSE06-D3(BJ)": [-1.1, 1.3, 3.0, 4.2], "ωB97M-V": [-2.6, 0.1, 2.0, 3.3], "spread": [2.2, 1.8, 1.5, 1.3]}}, "log10_reverse_rate_constant_per_second": {"r²SCAN+rVV10": [11.9, 11.9, 11.9, 11.9], "rev-vdW-DF2": [11.7, 11.7, 11.8, 11.8], "optB88-vdW": [11.4, 11.5, 11.6, 11.6], "HSE06-D3(BJ)": [11.5, 11.5, 11.6, 11.6], "ωB97M-V": [10.2, 10.6, 10.8, 10.9], "spread": [1.7, 1.3, 1.1, 1.0]}, "desorption_of_its_by_product": {"log10_prefactor_per_second_at_250_C": 15.3, "arrhenius_activation_energy_eV_at_250_C": {"r²SCAN+rVV10": 0.24, "optB88-vdW": 0.27, "HSE06-D3(BJ)": 0.24}, "log10_rate_constant_per_second": {"r²SCAN+rVV10": [12.4, 13.0, "at once", "at once"], "rev-vdW-DF2": [12.8, "at once", "at once", "at once"], "optB88-vdW": [12.0, 12.7, 13.1, "at once"], "HSE06-D3(BJ)": [12.4, 12.9, "at once", "at once"], "ωB97M-V": [12.9, "at once", "at once", "at once"], "spread": [0.9, null, null, null]}}, "log10_chance_that_a_colliding_molecule_reacts_before_it_leaves": {"r²SCAN+rVV10": [-0.1, -0.7, -1.5, -2.0], "rev-vdW-DF2": [-2.4, -3.0, -3.5, -3.8], "optB88-vdW": [-0.5, -1.3, -2.1, -2.6], "HSE06-D3(BJ)": [0.0, -0.3, -1.0, -1.6], "ωB97M-V": [-0.1, -0.9, -1.6, -2.2], "spread": [2.4, 2.7, 2.5, 2.2]}, "log10_rate_per_site_per_second": {"r²SCAN+rVV10": [-1.0, 1.5, 2.5, 2.0], "rev-vdW-DF2": [-0.4, 1.0, 0.6, 0.2], "optB88-vdW": [-1.2, 1.2, 2.0, 1.5], "HSE06-D3(BJ)": [-1.1, 1.3, 2.7, 2.4], "ωB97M-V": [-2.6, 0.1, 1.8, 1.8], "spread": [2.2, 1.4, 2.1, 2.2]}}]}, "notes_on_the_results": {"doubts": ["Its top sheet keeps the crystal's tilts. In r²SCAN+rVV10 another pattern of tilts is lower, by 9 meV for each NH₂."]}, "run_times": ["placing of the adsorbate's starts, by geometry alone: 2 s on 4 vCPUs (Intel Xeon).", "relaxations with a learned potential, and not DFT, 2 runs (125 atoms): 1 to 24 s each on one shared H100.", "anneals by molecular dynamics, and relaxations with a learned potential, and not DFT, 2 runs (123 to 125 atoms): 29 to 77 s each on one shared H100.", "search for poses with the learned potential PET-MAD-S 1.6.0 and D3 (125 atoms): 1,133 s on 16 vCPUs (Intel Xeon).", "r²SCAN+rVV10 relaxation, with the learned potential PET-MAD choosing the steps, 11 runs (120 to 125 atoms): 38 to 431 s each on 16 vCPUs (AMD EPYC, Intel Xeon).", "r²SCAN+rVV10 single point, with a search for lower electronic states, 8 runs (120 to 125 atoms): 65 to 152 s each on 16 vCPUs (AMD EPYC, Intel Xeon).", "r²SCAN+rVV10 relaxation of a molecule in the DFT code, with the learned potential PET-MAD choosing the steps, 2 runs (2 to 5 atoms): 19 to 43 s each on 8 vCPUs (AMD EPYC, Intel Xeon).", "r²SCAN+rVV10 single point of a molecule in the DFT code, with a search for lower electronic states, 2 runs (2 to 5 atoms): 33 to 35 s each on 8 vCPUs (AMD EPYC, Intel Xeon).", "search for the step's paths with the learned potential PET-MAD and D3(BJ) (125 atoms): 2,887 s on 16 vCPUs (Intel Xeon).", "first guesses at the step's saddles with the learned potential PET-MAD and D3(BJ) (125 atoms): 409 s on 16 vCPUs (Intel Xeon).", "searches for saddles and their ends with a learned potential, and not DFT, 3 runs (125 atoms): 22 to 198 s each on one shared H100.", "turning groups about their bonds, with no energies: 3 s on 4 vCPUs (Intel Xeon).", "checks of the proposed structures with the learned potential PET-MAD and D3(BJ) (125 atoms): 228 s on 8 vCPUs (AMD EPYC).", "r²SCAN+rVV10 search for saddles and their ends in the DFT code, with the learned potential PET-MAD choosing the steps (125 atoms): 515 s on 32 vCPUs (AMD EPYC).", "rev-vdW-DF2 single point of a molecule in the DFT code, with a search for lower electronic states, 2 runs (2 to 5 atoms): 24 to 25 s each on 8 vCPUs (AMD EPYC).", "optB88-vdW single point of a molecule in the DFT code, with a search for lower electronic states, 2 runs (2 to 5 atoms): 23 to 25 s each on 8 vCPUs (AMD EPYC).", "HSE06-D3(BJ) single point of a molecule in the DFT code, with a search for lower electronic states, 2 runs (2 to 5 atoms): 24 to 31 s each on 8 vCPUs (AMD EPYC).", "ωB97M-V single point of a molecule in the DFT code, with a search for lower electronic states, 2 runs (2 to 5 atoms): 43 to 54 s each on 8 vCPUs (AMD EPYC).", "rev-vdW-DF2 single point, with a search for lower electronic states, 2 runs (120 to 125 atoms): 108 s each on 16 vCPUs (Intel Xeon).", "optB88-vdW single point, with a search for lower electronic states, 2 runs (120 to 125 atoms): 55 to 133 s each on 16 vCPUs (AMD EPYC, Intel Xeon).", "HSE06-D3(BJ) single point, with a search for lower electronic states, 2 runs (120 to 125 atoms): 148 to 415 s each on 16 vCPUs (AMD EPYC, Intel Xeon).", "ωB97M-V single point, with a search for lower electronic states, 2 runs (120 to 125 atoms): 443 to 2,231 s each on 16 vCPUs (AMD EPYC, Intel Xeon).", "rev-vdW-DF2 single points on 4 structures in the DFT code, with a search for lower electronic states (125 atoms): 204 s on 16 vCPUs (AMD EPYC).", "optB88-vdW single points on 4 structures in the DFT code, with a search for lower electronic states (125 atoms): 215 s on 16 vCPUs (AMD EPYC).", "HSE06-D3(BJ) single points on 4 structures in the DFT code, with a search for lower electronic states (125 atoms): 1,709 s on 16 vCPUs (Intel Xeon).", "a run of the DFT code that needed more memory (125 atoms): 2,671 s on 16 vCPUs (AMD EPYC).", "ωB97M-V single points on 4 structures in the DFT code, with a search for lower electronic states (125 atoms): 2,969 s on 32 vCPUs (Intel Xeon).", "r²SCAN+rVV10 force constants by finite differences in the DFT code, 6 runs (120 to 125 atoms): 683 to 2,931 s each on 16 vCPUs (AMD EPYC, Intel Xeon).", "r²SCAN+rVV10 force constants by finite differences in the DFT code, 2 runs (2 to 5 atoms): 38 to 127 s each on 8 vCPUs (AMD EPYC)."]}